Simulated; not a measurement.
{"formula": "BaAg2(CO3)2", "space_group": "P-3", "property": "refractive index and optical absorption", "method": {"name": "r²SCAN+rVV10 by independent particles, moved to HSE06's gap, without excitons, local fields, phonons or spin–orbit coupling", "program": "dft", "known_error": "In our tests on 54 crystals with direct gaps over 1.2 eV, it missed the refractive index measured below the gap by 3% on average, while Abbe numbers were about a quarter too high, and absorption near the edge was often only half the measured."}, "notes": ["Local fields would lower the index and the absorption most for light polarised perpendicular to its layers. In our tests on four layered semiconductors, that index less the one within the layers was 0.2 to 0.6 too high, so a large birefringence may be half the real one, and a small one many times too small or of the wrong sign.", "The remaining notes are on the crystal's structure and ground state.", "r²SCAN+rVV10 puts Cu's and Ag's filled d levels too high, so such a compound's gap is typically 0.8 to 1.5 eV too narrow, and can close."], "values": {"refractive_index_at_long_wavelengths": 1.73, "electronic_permittivity": 3.0, "refractive_index_at_589_nm": 1.76, "refractive_index_at_589_nm_by_polarisation": {"across c": 1.8, "along c": 1.66}, "birefringence_at_long_wavelengths": 0.126, "birefringence_at_589_nm": 0.135, "abbe_number": 45, "onset_of_direct_absorption_at_1_per_μm_eV": 4.8, "onset_above_band_gap_eV": 0.71, "onset_of_direct_absorption_at_10_per_μm_eV": 6.35, "direct_absorption_at_589_nm_per_μm": 0, "efficiency_of_an_ideal_solar_cell_0.5_μm_thick_by_direct_absorption_percent": 0.0}, "structure": {"cell": {"a": 5.559, "c": 6.161}, "sites": [["Ag", "2d", "1/3", "2/3", 0.2919], ["Ba", "1a", 0, 0, 0], ["C", "2d", "1/3", "2/3", 0.7444], ["O", "6g", 0.1117, 0.4261, 0.7451]], "relaxed_in": "r²SCAN+rVV10", "starting_structure": "a calculated one from the Alexandria database"}, "ground_state": {"method": "r²SCAN+rVV10", "program": "dft", "energy_above_hull_meV_per_atom": 121, "magnetic_order": "none"}, "notes_on_the_results": {"notes": ["Every transition is moved up by 1.41 eV, which makes the least direct gap 4.78 eV, as in HSE06. The band gap in HSE06 is 4.09 eV, and without phonons nothing is absorbed between the two.", "The transition across r²SCAN+rVV10's least direct gap, at Γ, is weak: its Kane energy 2|p|²/m is 0.56 eV, as a mean over polarisations (0.84 across c and 0.00 along c). That is summed over the 2 transitions within about 0.03 eV of the lowest. The first transition at that point whose mean Kane energy is 1 eV or more lies 2.48 eV higher.", "Some polarisation reaches 1 per μm at 4.79 eV, and at 5.37 eV all of them do, a spread of 0.58 eV. By axis, it is first reached at 4.79 eV across c and 5.37 eV along c.", "Up to 12 eV, the mean ε₂, smoothed by 0.1 eV, has peaks of 4.2 at 8.3 eV and 2.2 at 11.6 eV.", "The onsets share the error of HSE06's gap. In our tests on crystals other than halides to which it gave 4 to 6 eV, HSE06 missed 14 measured band gaps by 0.4 eV on average, nearly always too narrow, and 28 edges of absorption by as much, either way."]}, "run_times": {"this_property": ["HSE06 single point (11 atoms, 4×4×4 k-mesh): 12 s on 16 vCPUs (AMD EPYC).", "r²SCAN+rVV10 single point with independent-particle optics (11 atoms, 5×5×5 k-mesh, 87 bands, k·p interpolation between the k-points): 32 s on 4 vCPUs (AMD EPYC).", "r²SCAN+rVV10 single point with independent-particle optics (11 atoms, 5×5×5 k-mesh, 1 k-point for the optics, 24 empty bands): 14 s on 4 vCPUs (AMD EPYC).", "Together these used 6.3 vCPU-minutes."]}}